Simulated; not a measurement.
{"material": "amorphous Ta₀.₉Pr₀.₁O₂.₄ on GaN", "family": "amorphous insulators on GaN and silicon carbide", "design": {"channel": "GaN", "host": "Ta", "guest": "Pr", "share": 0.1, "nitrogen": 0}, "what": "one periodic stack of amorphous Ta₀.₉Pr₀.₁O₂.₄ and GaN(0001), with two interfaces", "formula": "Ga120Pr3Ta27H18N120O81", "method": "Quenched from the melt with the learned potential PET-MAD, and partly relaxed in r²SCAN (our DFT code) with the channel's inner planes held. The barriers use this stack's line-up, HSE06 edges for the channel, and dielectric-dependent PBE0 edges for the vibrating glass. The channel is two mirrored halves, whose backs are capped with hydrogen and face each other across a gap.", "check_against_measurements": {"summary": "Barriers for holes were compared with 18 photoemission values from three groups, mostly of simple oxides on GaN. A change of insulator within one group's values was 0.63 eV off, against 1.03 eV for predicting no change, but among the metal oxides alone it was hardly better than predicting no change. Barriers for electrons failed the same check (1.6 eV off, no better than no change), and oxynitrides, the interface's own dipole and the other properties are unchecked.", "properties": {"barrier for holes": {"bar": "missed, with an error in a change of 0.63 eV, where 0.5 was allowed and predicting no change gives 1.03", "least_change_taken_as_resolved": "0.65 eV"}}, "failed": {"barrier for electrons": "an error in a change of 1.63 eV, against a bar of 0.50 and 1.60 for predicting no change"}}, "known_limit": "Against 12 measured cases on GaN and SiC, ten of this method's conduction edges were within about 0.8 eV, as often high as low. MgO's was about 3 eV too low, and that of an oxide of Al and Ti 1.5 eV too high. So a change in the barrier for electrons between insulators was no better than predicting none. Where our DFT code holds a lanthanide's 4f shell in the core, it uses pslibrary's PAW files with an added f projector. That projector was set by agreement with VASP, so a repeat in VASP isn't wholly independent.", "caveats": ["The learned potential treated Pr as La. DFT has Pr with its 4f shell in the core, so the edges leave out any 4f levels.", "By our own rule, a cell is partly crystallised if its cations' strongest Bragg peak is over half a perfect crystal's. Glassy ones have 0.15 to 0.4 of it, and some lie between.", "The hybrid's gaps of these glasses can miss those of real films by about 2 eV either way. Silica's is 9.9 eV against a measured 8.9 (Afanas'ev and Stesmans, 2000), and MgO's barriers on GaN are 2.3 eV for holes and 0.1 for electrons, against a measured 1.2 and 2.8 (Supardan and colleagues, 2019)."], "against_photoemission": "This very pair wasn't compared. In the check's Ta₂O₅ on GaN, the insulator's conduction edge over the channel's valence edge is 0.78 eV above one group's measured value, and the barrier for holes is 0.44 eV above one group's measured value. This design may miss by another amount.", "quench_ps": 13.8, "partly_crystallised": false, "strongest_bragg_peak_of_the_cations": 0.267, "barriers_ev": {"electrons": 1.573, "holes": 0.853}, "r2scan_gap_at_one_k_point_ev": 2.224, "largest_force_left_ev_angstrom": 0.103, "structure_from_learned_potential": {"lattice_angstrom": [[9.567, 5.524, 0.0], [-9.567, 5.524, 0.0], [0.0, 0.0, 46.465]], "sites_fractional": [["Ga", 0.9975, 0.498, 0.6046], ["Ga", 0.1642, 0.8298, 0.6028], ["Ga", 0.002, 0.9989, 0.6031], ["Ga", 0.1638, 0.3298, 0.606], ["Ga", 0.3345, 0.6693, 0.6049], ["Ga", 0.3363, 0.1692, 0.6041], ["Ga", 0.4999, 0.5013, 0.6019], ["Ga", 0.6639, 0.8349, 0.6002], ["Ga", 0.496, 0.9982, 0.6038], ["Ga", 0.6633, 0.3329, 0.5997], ["Ga", 0.8295, 0.6666, 0.602], ["Ga", 0.8281, 0.165, 0.6024], ["N", 0.1645, 0.6621, 0.5906], ["N", 0.3292, 0.9998, 0.5904], ["N", 0.1683, 0.1678, 0.5909], ["N", 0.3296, 0.4981, 0.5917], ["N", 0.4964, 0.8338, 0.5886], ["N", 0.498, 0.3354, 0.5884], ["N", 0.6641, 0.6667, 0.5885], ["N", 0.8357, 0.002, 0.5902], ["N", 0.6614, 0.164, 0.5888], ["N", 0.834, 0.5013, 0.5896], ["N", 0.9981, 0.8314, 0.5888], ["N", 0.9994, 0.3317, 0.591], ["Ga", 0.1665, 0.6658, 0.5483], ["Ga", 0.3329, 0.0002, 0.5482], ["Ga", 0.1674, 0.1674, 0.5484], ["Ga", 0.3322, 0.4998, 0.5487], ["Ga", 0.4986, 0.8333, 0.5474], ["Ga", 0.4992, 0.3334, 0.547], ["Ga", 0.6664, 0.6663, 0.547], ["Ga", 0.8343, 0.0006, 0.5477], ["Ga", 0.6655, 0.1654, 0.5472], ["Ga", 0.8345, 0.5009, 0.5476], ["Ga", 0.0, 0.8333, 0.5474], ["Ga", 0.0007, 0.3335, 0.5484], ["N", 0.0, 0.5, 0.5342], ["N", 0.1667, 0.8333, 0.5342], ["N", 0.0, 0.0, 0.5342], ["N", 0.1667, 0.3333, 0.5342], ["N", 0.3333, 0.6667, 0.5342], ["N", 0.3333, 0.1667, 0.5342], ["N", 0.5, 0.5, 0.5342], ["N", 0.6667, 0.8333, 0.5342], ["N", 0.5, 0.0, 0.5342], ["N", 0.6667, 0.3333, 0.5342], ["N", 0.8333, 0.6667, 0.5342], ["N", 0.8333, 0.1667, 0.5342], ["Ga", 0.0, 0.5, 0.4921], ["Ga", 0.1667, 0.8333, 0.4921], ["Ga", 0.0, 0.0, 0.4921], ["Ga", 0.1667, 0.3333, 0.4921], ["Ga", 0.3333, 0.6667, 0.4921], ["Ga", 0.3333, 0.1667, 0.4921], ["Ga", 0.5, 0.5, 0.4921], ["Ga", 0.6667, 0.8333, 0.4921], ["Ga", 0.5, 0.0, 0.4921], ["Ga", 0.6667, 0.3333, 0.4921], ["Ga", 0.8333, 0.6667, 0.4921], ["Ga", 0.8333, 0.1667, 0.4921], ["N", 0.1667, 0.6667, 0.4783], ["N", 0.3333, 1.0, 0.4783], ["N", 0.1667, 0.1667, 0.4783], ["N", 0.3333, 0.5, 0.4783], ["N", 0.5, 0.8333, 0.4783], ["N", 0.5, 0.3333, 0.4783], ["N", 0.6667, 0.6667, 0.4783], ["N", 0.8333, 1.0, 0.4783], ["N", 0.6667, 0.1667, 0.4783], ["N", 0.8333, 0.5, 0.4783], ["N", 0.0, 0.8333, 0.4783], ["N", 1.0, 0.3333, 0.4783], ["Ga", 0.1667, 0.6667, 0.4362], ["Ga", 0.3333, 1.0, 0.4362], ["Ga", 0.1667, 0.1667, 0.4362], ["Ga", 0.3333, 0.5, 0.4362], ["Ga", 0.5, 0.8333, 0.4362], ["Ga", 0.5, 0.3333, 0.4362], ["Ga", 0.6667, 0.6667, 0.4362], ["Ga", 0.8333, 1.0, 0.4362], ["Ga", 0.6667, 0.1667, 0.4362], ["Ga", 0.8333, 0.5, 0.4362], ["Ga", 0.0, 0.8333, 0.4362], ["Ga", 1.0, 0.3333, 0.4362], ["N", 0.0, 0.5, 0.4224], ["N", 0.1667, 0.8333, 0.4224], ["N", 0.0, 0.0, 0.4224], ["N", 0.1667, 0.3333, 0.4224], ["N", 0.3333, 0.6667, 0.4224], ["N", 0.3333, 0.1667, 0.4224], ["N", 0.5, 0.5, 0.4224], ["N", 0.6667, 0.8333, 0.4224], ["N", 0.5, 0.0, 0.4224], ["N", 0.6667, 0.3333, 0.4224], ["N", 0.8333, 0.6667, 0.4224], ["N", 0.8333, 0.1667, 0.4224], ["Ga", 0.0, 0.5, 0.3803], ["Ga", 0.1667, 0.8333, 0.3803], ["Ga", 0.0, 0.0, 0.3803], ["Ga", 0.1667, 0.3333, 0.3803], ["Ga", 0.3333, 0.6667, 0.3803], ["Ga", 0.3333, 0.1667, 0.3803], ["Ga", 0.5, 0.5, 0.3803], ["Ga", 0.6667, 0.8333, 0.3803], ["Ga", 0.5, 0.0, 0.3803], ["Ga", 0.6667, 0.3333, 0.3803], ["Ga", 0.8333, 0.6667, 0.3803], ["Ga", 0.8333, 0.1667, 0.3803], ["N", 0.1667, 0.6667, 0.3665], ["N", 0.3333, 1.0, 0.3665], ["N", 0.1667, 0.1667, 0.3665], ["N", 0.3333, 0.5, 0.3665], ["N", 0.5, 0.8333, 0.3665], ["N", 0.5, 0.3333, 0.3665], ["N", 0.6667, 0.6667, 0.3665], ["N", 0.8333, 1.0, 0.3665], ["N", 0.6667, 0.1667, 0.3665], ["N", 0.8333, 0.5, 0.3665], ["N", 0.0, 0.8333, 0.3665], ["N", 1.0, 0.3333, 0.3665], ["H", 0.3333, 1.0, 0.3445], ["H", 0.1667, 0.1667, 0.3445], ["H", 0.3333, 0.5, 0.3445], ["H", 0.5, 0.8333, 0.3445], ["H", 0.6667, 0.6667, 0.3445], ["H", 0.6667, 0.1667, 0.3445], ["H", 0.8333, 0.5, 0.3445], ["H", 0.0, 0.8333, 0.3445], ["H", 1.0, 0.3333, 0.3445], ["Ga", 0.9979, 0.5011, 0.0013], ["Ga", 0.1681, 0.835, 0.0008], ["Ga", 0.0024, 0.0023, 0.0009], ["Ga", 0.1686, 0.3343, 0.0021], ["Ga", 0.3291, 0.665, 0.0002], ["Ga", 0.3354, 0.1685, 0.0037], ["Ga", 0.5023, 0.5049, 0.0006], ["Ga", 0.6732, 0.8344, 0.9978], ["Ga", 0.5008, 0.0002, 0.9989], ["Ga", 0.6679, 0.3339, 1.0], ["Ga", 0.8311, 0.6671, 0.0005], ["Ga", 0.8308, 0.1654, 0.9991], ["N", 0.1643, 0.668, 0.0146], ["N", 0.3358, 0.9989, 0.0148], ["N", 0.1656, 0.1672, 0.0154], ["N", 0.3343, 0.5022, 0.0145], ["N", 0.5021, 0.8317, 0.0117], ["N", 0.5035, 0.3381, 0.0139], ["N", 0.6688, 0.6702, 0.0146], ["N", 0.8356, 0.002, 0.0138], ["N", 0.666, 0.1663, 0.0134], ["N", 0.8325, 0.5014, 0.0147], ["N", 0.9996, 0.8339, 0.0135], ["N", 0.9982, 0.3332, 0.0131], ["Ga", 0.1665, 0.667, 0.0562], ["Ga", 0.3341, 0.9991, 0.0563], ["Ga", 0.1659, 0.1664, 0.0568], ["Ga", 0.334, 0.5008, 0.0561], ["Ga", 0.501, 0.8332, 0.0547], ["Ga", 0.5015, 0.3349, 0.056], ["Ga", 0.6673, 0.6678, 0.0559], ["Ga", 0.8333, 1.0, 0.0556], ["Ga", 0.6665, 0.1665, 0.0555], ["Ga", 0.8331, 0.5003, 0.0561], ["Ga", 0.9998, 0.8332, 0.0558], ["Ga", 0.9991, 0.3328, 0.0557], ["N", 0.0, 0.5, 0.0697], ["N", 0.1667, 0.8333, 0.0697], ["N", 0.0, 0.0, 0.0697], ["N", 0.1667, 0.3333, 0.0697], ["N", 0.3333, 0.6667, 0.0697], ["N", 0.3333, 0.1667, 0.0697], ["N", 0.5, 0.5, 0.0697], ["N", 0.6667, 0.8333, 0.0697], ["N", 0.5, 0.0, 0.0697], ["N", 0.6667, 0.3333, 0.0697], ["N", 0.8333, 0.6667, 0.0697], ["N", 0.8333, 0.1667, 0.0697], ["Ga", 0.0, 0.5, 0.1118], ["Ga", 0.1667, 0.8333, 0.1118], ["Ga", 0.0, 0.0, 0.1118], ["Ga", 0.1667, 0.3333, 0.1118], ["Ga", 0.3333, 0.6667, 0.1118], ["Ga", 0.3333, 0.1667, 0.1118], ["Ga", 0.5, 0.5, 0.1118], ["Ga", 0.6667, 0.8333, 0.1118], ["Ga", 0.5, 0.0, 0.1118], ["Ga", 0.6667, 0.3333, 0.1118], ["Ga", 0.8333, 0.6667, 0.1118], ["Ga", 0.8333, 0.1667, 0.1118], ["N", 0.1667, 0.6667, 0.1256], ["N", 0.3333, 1.0, 0.1256], ["N", 0.1667, 0.1667, 0.1256], ["N", 0.3333, 0.5, 0.1256], ["N", 0.5, 0.8333, 0.1256], ["N", 0.5, 0.3333, 0.1256], ["N", 0.6667, 0.6667, 0.1256], ["N", 0.8333, 1.0, 0.1256], ["N", 0.6667, 0.1667, 0.1256], ["N", 0.8333, 0.5, 0.1256], ["N", 0.0, 0.8333, 0.1256], ["N", 1.0, 0.3333, 0.1256], ["Ga", 0.1667, 0.6667, 0.1677], ["Ga", 0.3333, 1.0, 0.1677], ["Ga", 0.1667, 0.1667, 0.1677], ["Ga", 0.3333, 0.5, 0.1677], ["Ga", 0.5, 0.8333, 0.1677], ["Ga", 0.5, 0.3333, 0.1677], ["Ga", 0.6667, 0.6667, 0.1677], ["Ga", 0.8333, 1.0, 0.1677], ["Ga", 0.6667, 0.1667, 0.1677], ["Ga", 0.8333, 0.5, 0.1677], ["Ga", 0.0, 0.8333, 0.1677], ["Ga", 1.0, 0.3333, 0.1677], ["N", 0.0, 0.5, 0.1815], ["N", 0.1667, 0.8333, 0.1815], ["N", 0.0, 0.0, 0.1815], ["N", 0.1667, 0.3333, 0.1815], ["N", 0.3333, 0.6667, 0.1815], ["N", 0.3333, 0.1667, 0.1815], ["N", 0.5, 0.5, 0.1815], ["N", 0.6667, 0.8333, 0.1815], ["N", 0.5, 0.0, 0.1815], ["N", 0.6667, 0.3333, 0.1815], ["N", 0.8333, 0.6667, 0.1815], ["N", 0.8333, 0.1667, 0.1815], ["Ga", 0.0, 0.5, 0.2236], ["Ga", 0.1667, 0.8333, 0.2236], ["Ga", 0.0, 0.0, 0.2236], ["Ga", 0.1667, 0.3333, 0.2236], ["Ga", 0.3333, 0.6667, 0.2236], ["Ga", 0.3333, 0.1667, 0.2236], ["Ga", 0.5, 0.5, 0.2236], ["Ga", 0.6667, 0.8333, 0.2236], ["Ga", 0.5, 0.0, 0.2236], ["Ga", 0.6667, 0.3333, 0.2236], ["Ga", 0.8333, 0.6667, 0.2236], ["Ga", 0.8333, 0.1667, 0.2236], ["N", 0.1667, 0.6667, 0.2374], ["N", 0.3333, 1.0, 0.2374], ["N", 0.1667, 0.1667, 0.2374], ["N", 0.3333, 0.5, 0.2374], ["N", 0.5, 0.8333, 0.2374], ["N", 0.5, 0.3333, 0.2374], ["N", 0.6667, 0.6667, 0.2374], ["N", 0.8333, 1.0, 0.2374], ["N", 0.6667, 0.1667, 0.2374], ["N", 0.8333, 0.5, 0.2374], ["N", 0.0, 0.8333, 0.2374], ["N", 1.0, 0.3333, 0.2374], ["H", 0.3333, 1.0, 0.2593], ["H", 0.1667, 0.1667, 0.2593], ["H", 0.3333, 0.5, 0.2593], ["H", 0.5, 0.8333, 0.2593], ["H", 0.6667, 0.6667, 0.2593], ["H", 0.6667, 0.1667, 0.2593], ["H", 0.8333, 0.5, 0.2593], ["H", 0.0, 0.8333, 0.2593], ["H", 1.0, 0.3333, 0.2593], ["O", 0.9098, 0.8536, 0.8617], ["O", 0.7209, 0.2306, 0.8614], ["O", 0.1912, 0.6509, 0.8573], ["O", 0.3027, 0.8009, 0.6947], ["Ta", 0.5356, 0.6444, 0.9285], ["O", 0.8164, 0.6489, 0.9604], ["Ta", 0.4464, 0.842, 0.6697], ["Ta", 0.5326, 0.987, 0.7836], ["O", 0.349, 0.6899, 0.6438], ["O", 0.7808, 0.9616, 0.7261], ["O", 0.0808, 0.7476, 0.8145], ["Ta", 0.645, 0.7016, 0.667], ["O", 0.5292, 0.5127, 0.6429], ["O", 0.8215, 0.8245, 0.6842], ["O", 0.6213, 0.1221, 0.8139], ["O", 0.1253, 0.4684, 0.9127], ["Ta", 0.9019, 0.0756, 0.7775], ["O", 0.1139, 0.9664, 0.9038], ["O", 0.6687, 0.6651, 0.8403], ["Ta", 0.7826, 0.5488, 0.7116], ["O", 0.8956, 0.5227, 0.8545], ["Ta", 0.2335, 0.7852, 0.7882], ["O", 0.0392, 0.1674, 0.8052], ["O", 0.7238, 0.849, 0.9594], ["O", 0.7717, 0.944, 0.9038], ["O", 0.0411, 0.1181, 0.7033], ["Ta", 0.1898, 0.3353, 0.9244], ["O", 0.7233, 0.4499, 0.9035], ["O", 0.1514, 0.3058, 0.6463], ["O", 0.4527, 0.8764, 0.8276], ["Ta", 0.8192, 0.5106, 0.9393], ["O", 0.1659, 0.851, 0.9605], ["O", 0.9243, 0.4715, 0.7969], ["O", 0.2664, 0.2204, 0.9159], ["Ta", 0.0354, 0.5165, 0.829], ["O", 0.0096, 0.1831, 0.9172], ["O", 0.0448, 0.3572, 0.8366], ["O", 0.388, 0.2171, 0.6424], ["O", 0.2649, 0.7829, 0.9114], ["Pr", 0.126, 0.6111, 0.7146], ["O", 0.1722, 0.4298, 0.7032], ["O", 0.1843, 0.3411, 0.9631], ["O", 0.271, 0.6426, 0.9624], ["O", 0.6994, 0.3532, 0.9611], ["O", 0.6626, 0.3417, 0.6397], ["Ta", 0.1436, 0.6179, 0.9331], ["Ta", 0.8614, 0.0199, 0.9378], ["O", 0.5252, 0.7311, 0.689], ["Ta", 0.7323, 0.8089, 0.8692], ["O", 0.2158, 0.6148, 0.8057], ["Ta", 0.174, 0.2856, 0.6853], ["Ta", 0.9963, 0.8222, 0.6615], ["O", 0.5497, 0.0111, 0.8893], ["O", 0.9366, 0.6188, 0.6877], ["O", 0.4984, 0.7913, 0.929], ["O", 0.714, 0.971, 0.7867], ["Ta", 0.9331, 0.9226, 0.72], ["O", 0.3753, 0.5011, 0.9126], ["Ta", 0.1908, 0.014, 0.9415], ["Pr", 0.8757, 0.6353, 0.7823], ["O", 0.3145, 0.1568, 0.9655], ["Ta", 0.5162, 0.3575, 0.6666], ["O", 0.349, 0.3561, 0.8082], ["Ta", 0.1914, 0.3036, 0.8317], ["Ta", 0.4467, 0.9307, 0.9226], ["O", 0.5117, 0.7527, 0.8697], ["Ta", 0.7367, 0.1044, 0.7207], ["O", 0.017, 0.0073, 0.9591], ["O", 0.3558, 0.312, 0.691], ["O", 0.3022, 0.4761, 0.8518], ["O", 0.7916, 0.1706, 0.6414], ["O", 0.9768, 0.9676, 0.76], ["O", 0.9027, 0.2015, 0.7523], ["O", 0.4088, 0.8019, 0.7707], ["O", 0.9893, 0.6308, 0.9155], ["O", 0.6154, 0.5409, 0.6928], ["O", 0.4931, 0.2646, 0.8744], ["Ta", 0.696, 0.3822, 0.8644], ["O", 0.4998, 0.0013, 0.9596], ["O", 0.07, 0.896, 0.6991], ["O", 0.8541, 0.2711, 0.6983], ["O", 0.4705, 0.9784, 0.6425], ["O", 0.6369, 0.5623, 0.78], ["O", 0.3625, 0.0529, 0.9179], ["O", 0.7406, 0.9739, 0.8477], ["O", 0.6267, 0.4205, 0.8307], ["Ta", 0.3686, 0.6722, 0.8432], ["O", 0.5219, 0.5509, 0.9626], ["O", 0.0232, 0.9805, 0.6422], ["O", 0.8385, 0.7204, 0.7326], ["O", 0.9827, 0.513, 0.9612], ["O", 0.6767, 0.6758, 0.9022], ["O", 0.1255, 0.7953, 0.6417], ["O", 0.8193, 0.1352, 0.9598], ["O", 0.9595, 0.4592, 0.6446], ["O", 0.3557, 0.9847, 0.7877], ["O", 0.4624, 0.643, 0.8113], ["Pr", 0.0705, 0.7813, 0.8711], ["O", 0.2832, 0.9834, 0.8592], ["O", 0.1971, 0.1863, 0.8588], ["Ta", 0.8035, 0.317, 0.662], ["Ta", 0.5394, 0.5236, 0.8131], ["O", 0.6091, 0.0087, 0.692], ["O", 0.1169, 0.7242, 0.7564], ["O", 0.6649, 0.3488, 0.6903], ["O", 0.6436, 0.8233, 0.6392], ["Ta", 0.3102, 0.1278, 0.882], ["Ta", 0.6108, 0.029, 0.8496], ["O", 0.8192, 0.6877, 0.6418], ["O", 0.8367, 0.4784, 0.7405], ["O", 0.609, 0.0932, 0.7488]]}, "structure_after_r2scan": {"lattice_angstrom": [[9.567, 5.524, 0.0], [-9.567, 5.524, 0.0], [0.0, 0.0, 46.465]], "sites_fractional": [["Ga", 0.9978, 0.4976, 0.6052], ["Ga", 0.1631, 0.8279, 0.6034], ["Ga", 0.0019, 0.9983, 0.6037], ["Ga", 0.1634, 0.3286, 0.606], ["Ga", 0.3346, 0.6687, 0.6053], ["Ga", 0.3364, 0.1679, 0.6043], ["Ga", 0.4995, 0.5001, 0.6027], ["Ga", 0.6639, 0.8344, 0.6011], ["Ga", 0.4963, 0.9981, 0.6036], ["Ga", 0.6638, 0.3337, 0.6001], ["Ga", 0.8291, 0.6655, 0.6023], ["Ga", 0.8279, 0.166, 0.6032], ["N", 0.1648, 0.6617, 0.5907], ["N", 0.3283, 0.9979, 0.5905], ["N", 0.1681, 0.1662, 0.5909], ["N", 0.3298, 0.4975, 0.5918], ["N", 0.4972, 0.8333, 0.5887], ["N", 0.4981, 0.3351, 0.5885], ["N", 0.6636, 0.6662, 0.5888], ["N", 0.8354, 0.0022, 0.5907], ["N", 0.6616, 0.1646, 0.5889], ["N", 0.835, 0.5014, 0.5896], ["N", 0.9978, 0.8311, 0.5891], ["N", 0.9993, 0.3316, 0.591], ["Ga", 0.1665, 0.6657, 0.5485], ["Ga", 0.3326, 0.9998, 0.5483], ["Ga", 0.1672, 0.167, 0.5486], ["Ga", 0.3323, 0.4998, 0.5489], ["Ga", 0.4988, 0.8332, 0.5476], ["Ga", 0.4992, 0.3335, 0.5472], ["Ga", 0.6663, 0.6663, 0.5473], ["Ga", 0.8343, 0.0007, 0.5481], ["Ga", 0.6656, 0.1656, 0.5474], ["Ga", 0.8347, 0.501, 0.5477], ["Ga", 0.0, 0.8332, 0.5477], ["Ga", 0.0005, 0.3336, 0.5486], ["N", 0.0, 0.5, 0.5342], ["N", 0.1667, 0.8333, 0.5342], ["N", 0.0, 0.0, 0.5342], ["N", 0.1667, 0.3333, 0.5342], ["N", 0.3333, 0.6667, 0.5342], ["N", 0.3333, 0.1667, 0.5342], ["N", 0.5, 0.5, 0.5342], ["N", 0.6667, 0.8333, 0.5342], ["N", 0.5, 0.0, 0.5342], ["N", 0.6667, 0.3333, 0.5342], ["N", 0.8333, 0.6667, 0.5342], ["N", 0.8333, 0.1667, 0.5342], ["Ga", 0.0, 0.5, 0.4921], ["Ga", 0.1667, 0.8333, 0.4921], ["Ga", 0.0, 0.0, 0.4921], ["Ga", 0.1667, 0.3333, 0.4921], ["Ga", 0.3333, 0.6667, 0.4921], ["Ga", 0.3333, 0.1667, 0.4921], ["Ga", 0.5, 0.5, 0.4921], ["Ga", 0.6667, 0.8333, 0.4921], ["Ga", 0.5, 0.0, 0.4921], ["Ga", 0.6667, 0.3333, 0.4921], ["Ga", 0.8333, 0.6667, 0.4921], ["Ga", 0.8333, 0.1667, 0.4921], ["N", 0.1667, 0.6667, 0.4783], ["N", 0.3333, 1.0, 0.4783], ["N", 0.1667, 0.1667, 0.4783], ["N", 0.3333, 0.5, 0.4783], ["N", 0.5, 0.8333, 0.4783], ["N", 0.5, 0.3333, 0.4783], ["N", 0.6667, 0.6667, 0.4783], ["N", 0.8333, 1.0, 0.4783], ["N", 0.6667, 0.1667, 0.4783], ["N", 0.8333, 0.5, 0.4783], ["N", 0.0, 0.8333, 0.4783], ["N", 1.0, 0.3333, 0.4783], ["Ga", 0.1667, 0.6667, 0.4362], ["Ga", 0.3333, 1.0, 0.4362], ["Ga", 0.1667, 0.1667, 0.4362], ["Ga", 0.3333, 0.5, 0.4362], ["Ga", 0.5, 0.8333, 0.4362], ["Ga", 0.5, 0.3333, 0.4362], ["Ga", 0.6667, 0.6667, 0.4362], ["Ga", 0.8333, 1.0, 0.4362], ["Ga", 0.6667, 0.1667, 0.4362], ["Ga", 0.8333, 0.5, 0.4362], ["Ga", 0.0, 0.8333, 0.4362], ["Ga", 1.0, 0.3333, 0.4362], ["N", 0.0, 0.5, 0.4224], ["N", 0.1667, 0.8333, 0.4224], ["N", 0.0, 0.0, 0.4224], ["N", 0.1667, 0.3333, 0.4224], ["N", 0.3333, 0.6667, 0.4224], ["N", 0.3333, 0.1667, 0.4224], ["N", 0.5, 0.5, 0.4224], ["N", 0.6667, 0.8333, 0.4224], ["N", 0.5, 0.0, 0.4224], ["N", 0.6667, 0.3333, 0.4224], ["N", 0.8333, 0.6667, 0.4224], ["N", 0.8333, 0.1667, 0.4224], ["Ga", 0.0, 0.5, 0.3803], ["Ga", 0.1667, 0.8333, 0.3803], ["Ga", 0.0, 0.0, 0.3803], ["Ga", 0.1667, 0.3333, 0.3803], ["Ga", 0.3333, 0.6667, 0.3803], ["Ga", 0.3333, 0.1667, 0.3803], ["Ga", 0.5, 0.5, 0.3803], ["Ga", 0.6667, 0.8333, 0.3803], ["Ga", 0.5, 0.0, 0.3803], ["Ga", 0.6667, 0.3333, 0.3803], ["Ga", 0.8333, 0.6667, 0.3803], ["Ga", 0.8333, 0.1667, 0.3803], ["N", 0.1667, 0.6667, 0.3665], ["N", 0.3333, 1.0, 0.3665], ["N", 0.1667, 0.1667, 0.3665], ["N", 0.3333, 0.5, 0.3665], ["N", 0.5, 0.8333, 0.3665], ["N", 0.5, 0.3333, 0.3665], ["N", 0.6667, 0.6667, 0.3665], ["N", 0.8333, 1.0, 0.3665], ["N", 0.6667, 0.1667, 0.3665], ["N", 0.8333, 0.5, 0.3665], ["N", 0.0, 0.8333, 0.3665], ["N", 1.0, 0.3333, 0.3665], ["H", 0.3333, 1.0, 0.3445], ["H", 0.1667, 0.1667, 0.3445], ["H", 0.3333, 0.5, 0.3445], ["H", 0.5, 0.8333, 0.3445], ["H", 0.6667, 0.6667, 0.3445], ["H", 0.6667, 0.1667, 0.3445], ["H", 0.8333, 0.5, 0.3445], ["H", 0.0, 0.8333, 0.3445], ["H", 1.0, 0.3333, 0.3445], ["Ga", 0.9995, 0.5014, 0.001], ["Ga", 0.1697, 0.8354, 0.0006], ["Ga", 0.0037, 0.0013, 0.0008], ["Ga", 0.1713, 0.335, 0.0016], ["Ga", 0.331, 0.6659, 0.0005], ["Ga", 0.3361, 0.1683, 0.0027], ["Ga", 0.5037, 0.5048, 0.0014], ["Ga", 0.6749, 0.834, 0.9976], ["Ga", 0.5024, 0.0002, 0.9993], ["Ga", 0.6696, 0.3341, 0.9997], ["Ga", 0.8318, 0.6663, 0.9999], ["Ga", 0.832, 0.1649, 0.9991], ["N", 0.1654, 0.6681, 0.0146], ["N", 0.3368, 0.9995, 0.0145], ["N", 0.1668, 0.1672, 0.0151], ["N", 0.3354, 0.5026, 0.0147], ["N", 0.5042, 0.8322, 0.012], ["N", 0.5043, 0.3368, 0.0137], ["N", 0.6715, 0.6709, 0.0148], ["N", 0.8371, 0.0014, 0.0136], ["N", 0.668, 0.1669, 0.0134], ["N", 0.8343, 0.5016, 0.0145], ["N", 0.0008, 0.8332, 0.0133], ["N", 0.0004, 0.3334, 0.0127], ["Ga", 0.1664, 0.667, 0.0561], ["Ga", 0.3341, 0.9994, 0.0561], ["Ga", 0.1661, 0.1665, 0.0565], ["Ga", 0.3339, 0.5007, 0.0562], ["Ga", 0.5013, 0.8332, 0.0548], ["Ga", 0.5014, 0.3344, 0.0558], ["Ga", 0.6679, 0.6682, 0.056], ["Ga", 0.8333, 0.9997, 0.0555], ["Ga", 0.6667, 0.1667, 0.0554], ["Ga", 0.8333, 0.5005, 0.0559], ["Ga", 0.9997, 0.8329, 0.0556], ["Ga", 0.9995, 0.3329, 0.0554], ["N", 0.0, 0.5, 0.0697], ["N", 0.1667, 0.8333, 0.0697], ["N", 0.0, 0.0, 0.0697], ["N", 0.1667, 0.3333, 0.0697], ["N", 0.3333, 0.6667, 0.0697], ["N", 0.3333, 0.1667, 0.0697], ["N", 0.5, 0.5, 0.0697], ["N", 0.6667, 0.8333, 0.0697], ["N", 0.5, 0.0, 0.0697], ["N", 0.6667, 0.3333, 0.0697], ["N", 0.8333, 0.6667, 0.0697], ["N", 0.8333, 0.1667, 0.0697], ["Ga", 0.0, 0.5, 0.1118], ["Ga", 0.1667, 0.8333, 0.1118], ["Ga", 0.0, 0.0, 0.1118], ["Ga", 0.1667, 0.3333, 0.1118], ["Ga", 0.3333, 0.6667, 0.1118], ["Ga", 0.3333, 0.1667, 0.1118], ["Ga", 0.5, 0.5, 0.1118], ["Ga", 0.6667, 0.8333, 0.1118], ["Ga", 0.5, 0.0, 0.1118], ["Ga", 0.6667, 0.3333, 0.1118], ["Ga", 0.8333, 0.6667, 0.1118], ["Ga", 0.8333, 0.1667, 0.1118], ["N", 0.1667, 0.6667, 0.1256], ["N", 0.3333, 1.0, 0.1256], ["N", 0.1667, 0.1667, 0.1256], ["N", 0.3333, 0.5, 0.1256], ["N", 0.5, 0.8333, 0.1256], ["N", 0.5, 0.3333, 0.1256], ["N", 0.6667, 0.6667, 0.1256], ["N", 0.8333, 1.0, 0.1256], ["N", 0.6667, 0.1667, 0.1256], ["N", 0.8333, 0.5, 0.1256], ["N", 0.0, 0.8333, 0.1256], ["N", 1.0, 0.3333, 0.1256], ["Ga", 0.1667, 0.6667, 0.1677], ["Ga", 0.3333, 1.0, 0.1677], ["Ga", 0.1667, 0.1667, 0.1677], ["Ga", 0.3333, 0.5, 0.1677], ["Ga", 0.5, 0.8333, 0.1677], ["Ga", 0.5, 0.3333, 0.1677], ["Ga", 0.6667, 0.6667, 0.1677], ["Ga", 0.8333, 1.0, 0.1677], ["Ga", 0.6667, 0.1667, 0.1677], ["Ga", 0.8333, 0.5, 0.1677], ["Ga", 0.0, 0.8333, 0.1677], ["Ga", 1.0, 0.3333, 0.1677], ["N", 0.0, 0.5, 0.1815], ["N", 0.1667, 0.8333, 0.1815], ["N", 0.0, 0.0, 0.1815], ["N", 0.1667, 0.3333, 0.1815], ["N", 0.3333, 0.6667, 0.1815], ["N", 0.3333, 0.1667, 0.1815], ["N", 0.5, 0.5, 0.1815], ["N", 0.6667, 0.8333, 0.1815], ["N", 0.5, 0.0, 0.1815], ["N", 0.6667, 0.3333, 0.1815], ["N", 0.8333, 0.6667, 0.1815], ["N", 0.8333, 0.1667, 0.1815], ["Ga", 0.0, 0.5, 0.2236], ["Ga", 0.1667, 0.8333, 0.2236], ["Ga", 0.0, 0.0, 0.2236], ["Ga", 0.1667, 0.3333, 0.2236], ["Ga", 0.3333, 0.6667, 0.2236], ["Ga", 0.3333, 0.1667, 0.2236], ["Ga", 0.5, 0.5, 0.2236], ["Ga", 0.6667, 0.8333, 0.2236], ["Ga", 0.5, 0.0, 0.2236], ["Ga", 0.6667, 0.3333, 0.2236], ["Ga", 0.8333, 0.6667, 0.2236], ["Ga", 0.8333, 0.1667, 0.2236], ["N", 0.1667, 0.6667, 0.2374], ["N", 0.3333, 1.0, 0.2374], ["N", 0.1667, 0.1667, 0.2374], ["N", 0.3333, 0.5, 0.2374], ["N", 0.5, 0.8333, 0.2374], ["N", 0.5, 0.3333, 0.2374], ["N", 0.6667, 0.6667, 0.2374], ["N", 0.8333, 1.0, 0.2374], ["N", 0.6667, 0.1667, 0.2374], ["N", 0.8333, 0.5, 0.2374], ["N", 0.0, 0.8333, 0.2374], ["N", 1.0, 0.3333, 0.2374], ["H", 0.3333, 1.0, 0.2593], ["H", 0.1667, 0.1667, 0.2593], ["H", 0.3333, 0.5, 0.2593], ["H", 0.5, 0.8333, 0.2593], ["H", 0.6667, 0.6667, 0.2593], ["H", 0.6667, 0.1667, 0.2593], ["H", 0.8333, 0.5, 0.2593], ["H", 0.0, 0.8333, 0.2593], ["H", 1.0, 0.3333, 0.2593], ["O", 0.9181, 0.8357, 0.8613], ["O", 0.7337, 0.221, 0.8604], ["O", 0.2151, 0.6478, 0.8578], ["O", 0.3117, 0.8092, 0.694], ["Ta", 0.5592, 0.6601, 0.9315], ["O", 0.8221, 0.6483, 0.9597], ["Ta", 0.4551, 0.8451, 0.6697], ["Ta", 0.5294, 0.9754, 0.7848], ["O", 0.35, 0.6888, 0.6441], ["O", 0.7821, 0.9587, 0.7255], ["O", 0.0832, 0.7141, 0.8138], ["Ta", 0.6416, 0.6937, 0.6674], ["O", 0.5259, 0.5081, 0.6436], ["O", 0.8169, 0.8094, 0.686], ["O", 0.6097, 0.1047, 0.8158], ["O", 0.1362, 0.4711, 0.9125], ["Ta", 0.9104, 0.085, 0.7779], ["O", 0.1256, 0.9648, 0.9025], ["O", 0.6596, 0.6502, 0.8446], ["Ta", 0.7739, 0.5471, 0.7151], ["O", 0.9181, 0.517, 0.8563], ["Ta", 0.2351, 0.7527, 0.786], ["O", 0.0569, 0.1859, 0.8038], ["O", 0.7202, 0.8419, 0.9587], ["O", 0.786, 0.9437, 0.9035], ["O", 0.0404, 0.1092, 0.7026], ["Ta", 0.2107, 0.3463, 0.9239], ["O", 0.7352, 0.4408, 0.9023], ["O", 0.1495, 0.2982, 0.6456], ["O", 0.462, 0.8637, 0.8254], ["Ta", 0.8257, 0.5096, 0.9386], ["O", 0.1696, 0.8513, 0.9602], ["O", 0.9351, 0.4254, 0.8007], ["O", 0.2763, 0.2256, 0.913], ["Ta", 0.0519, 0.5004, 0.8318], ["O", 0.0215, 0.188, 0.919], ["O", 0.0728, 0.3521, 0.8444], ["O", 0.3894, 0.2097, 0.6423], ["O", 0.2705, 0.7873, 0.9111], ["Pr", 0.1288, 0.6078, 0.7087], ["O", 0.1674, 0.4229, 0.702], ["O", 0.2013, 0.3459, 0.9627], ["O", 0.2779, 0.648, 0.9626], ["O", 0.7055, 0.355, 0.9609], ["O", 0.6675, 0.3512, 0.6397], ["Ta", 0.1519, 0.6202, 0.9329], ["Ta", 0.8737, 0.0275, 0.9373], ["O", 0.5217, 0.7228, 0.6893], ["Ta", 0.7468, 0.8064, 0.8697], ["O", 0.2285, 0.5932, 0.8068], ["Ta", 0.1699, 0.2776, 0.6847], ["Ta", 0.9911, 0.8172, 0.6621], ["O", 0.565, 0.0191, 0.8907], ["O", 0.9225, 0.6002, 0.6896], ["O", 0.5027, 0.7934, 0.9282], ["O", 0.7235, 0.9771, 0.787], ["Ta", 0.9332, 0.9187, 0.7214], ["O", 0.3933, 0.5138, 0.9155], ["Ta", 0.1939, 0.0116, 0.9405], ["Pr", 0.8648, 0.5762, 0.7863], ["O", 0.3139, 0.1568, 0.9645], ["Ta", 0.5129, 0.3491, 0.6674], ["O", 0.3673, 0.3484, 0.8074], ["Ta", 0.2098, 0.2995, 0.8315], ["Ta", 0.4541, 0.9334, 0.9227], ["O", 0.5307, 0.781, 0.8686], ["Ta", 0.7377, 0.1037, 0.7215], ["O", 0.0179, 0.0022, 0.959], ["O", 0.3517, 0.3068, 0.691], ["O", 0.339, 0.475, 0.8515], ["O", 0.792, 0.1776, 0.6418], ["O", 0.9847, 0.9782, 0.76], ["O", 0.9048, 0.2018, 0.751], ["O", 0.4165, 0.7868, 0.7709], ["O", 0.9981, 0.6333, 0.9151], ["O", 0.6135, 0.5335, 0.6936], ["O", 0.5078, 0.2667, 0.8706], ["Ta", 0.7124, 0.3739, 0.8632], ["O", 0.5017, 1.0, 0.9601], ["O", 0.0663, 0.8858, 0.6995], ["O", 0.8519, 0.2718, 0.6986], ["O", 0.4754, 0.979, 0.6422], ["O", 0.649, 0.5629, 0.7807], ["O", 0.3733, 0.0603, 0.9181], ["O", 0.7591, 0.9726, 0.8472], ["O", 0.671, 0.4333, 0.8275], ["Ta", 0.3878, 0.667, 0.8428], ["O", 0.5317, 0.5499, 0.9637], ["O", 0.0174, 0.9752, 0.6429], ["O", 0.8488, 0.7177, 0.7358], ["O", 0.9886, 0.5131, 0.9606], ["O", 0.6885, 0.6777, 0.9036], ["O", 0.1204, 0.7897, 0.6422], ["O", 0.8203, 0.1316, 0.96], ["O", 0.9638, 0.4636, 0.6451], ["O", 0.3426, 0.9543, 0.7864], ["O", 0.48, 0.6419, 0.8096], ["Pr", 0.09, 0.7763, 0.8706], ["O", 0.3042, 0.9784, 0.8602], ["O", 0.2084, 0.1724, 0.8565], ["Ta", 0.8038, 0.323, 0.6628], ["Ta", 0.549, 0.5183, 0.8136], ["O", 0.6135, 0.0053, 0.6919], ["O", 0.1136, 0.6775, 0.755], ["O", 0.6514, 0.332, 0.6905], ["O", 0.6454, 0.822, 0.6403], ["Ta", 0.328, 0.1277, 0.8812], ["Ta", 0.6151, 0.0091, 0.8509], ["O", 0.8158, 0.683, 0.6419], ["O", 0.7976, 0.4477, 0.7428], ["O", 0.6072, 0.0849, 0.7494]]}, "definitions": "The barrier for holes is the channel's valence edge less the insulator's, and that for electrons is the insulator's conduction edge less the channel's. By our own rule, the glass's valence edge passes over one filled level for every 20 anions, which in oxides usually puts it 0.2 to 0.7 eV under the highest, and with nitrogen can put it further. Its conduction edge passes over up to as many empty levels that are spread over fewer than ten atoms.", "run_times": ["r²SCAN and HSE06 on the channel's crystal in our DFT code (4 atoms): 11 s on 16 vCPUs (Intel Xeon).", "melt, quench and vibrations of the glass with PET-MAD, 6 runs (102 atoms): 1,433 to 1,548 s each on 4 vCPUs (AMD EPYC).", "r²SCAN relaxation of the glass in our DFT code, 6 runs (102 atoms): 159 to 474 s each on 16 vCPUs (AMD EPYC, Intel Xeon).", "levels of the glass in our DFT code, once with HSE06 and twice with dielectric-dependent PBE0, 6 runs (102 atoms): 271 to 498 s each on 16 vCPUs (AMD EPYC).", "melt and quench of the insulator on the channel with PET-MAD, 10 runs (279 atoms): 609 to 1,985 s each on 16 vCPUs (AMD EPYC, Intel Xeon).", "r²SCAN relaxation of the stack in our DFT code, 10 runs (369 atoms): 540 to 1,091 s each on 16 vCPUs (AMD EPYC, Intel Xeon)."]}